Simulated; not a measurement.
{"formula": "Li2HfO3", "space_group": "C2/c", "property": "point defect", "of": {"defect": "Hf vacancy"}, "method": {"name": "HSE06 supercell at one k-point, with the atoms held where r²SCAN left them after a search in PBEsol, and corrected for its size", "program": "VASP 6.6.1, with our DFT code for the band gap and the permittivities, and pydefect 0.10.1 for the correction", "known_error": "This sort of defect wasn't checked systematically, but donors' levels deeper than 0.1 eV were 0.3 eV from measured ones on average, and anion vacancies' 0.5 eV; it binds localised holes less deeply than our study in r²SCAN, by up to 2 eV in the widest gaps."}, "notes": ["Charges from +4 to −4 were calculated, in a supercell of 96 atoms whose images lie 10.7 Å apart. There, at one mean-value k-point, away from Γ, VASP relaxed 76 defect structures with PBEsol, and then, with r²SCAN, the best at each charge that the defect held. A relaxation stops, often at its first step in the second functional, once it is predicted to gain under 4 meV more in the first or 8 meV in the second, and that gain is counted. One that runs out of steps may have up to 50 meV left. The size correction (after Kumagai and Oba) uses a static permittivity of 19 to 47 by axis.", "At a charge of −2 or above, the vacancy's holes can bond the anions around it in many ways. So further starting structures brought those anions together, or moved one towards the empty site. The most promising new structures, if any, were also relaxed in r²SCAN, and count where it finds them clearly lower. A still lower one isn't ruled out.", "Each charge's spin was chosen at a k-point that splits degenerate levels, and in PBEsol unless another came close there, so a higher one may be the true one. Only the nearest neighbours are listed, so longer bonds may be left out.", "The remaining notes are on the crystal's structure and ground state.", "The gap in r²SCAN is typically 20 to 30% too narrow, by our tests."], "caution": "Some of these results are doubtful; see the notes after them.", "values": {"host_band_gap_eV": 6.02, "stable_charges": null, "transition_levels": [{"charges": "+4/+3", "above_valence_band_eV": 0.48, "below_conduction_band_eV": 5.54}, {"charges": "+3/0", "above_valence_band_eV": null, "below_conduction_band_eV": null}, {"charges": "0/-1", "above_valence_band_eV": 1.77, "below_conduction_band_eV": 4.25}, {"charges": "-1/-4", "above_valence_band_eV": null, "below_conduction_band_eV": null}]}, "structure": {"cell": {"a": 5.363, "b": 8.967, "c": 5.359, "beta": 112.29}, "sites": [["Li", "4e", 0, 0.2407, 0.25], ["Li", "4e", 0, 0.9249, 0.25], ["Hf", "4e", 0, 0.5913, 0.25], ["O", "4c", 0.25, 0.25, 0], ["O", "8f", 0.2298, 0.4243, 0.5135]], "relaxed_in": "r²SCAN", "starting_structure": "a calculated one from the Materials Cloud three-dimensional crystals database, as copied in the data set Massive Atomic Diversity"}, "ground_state": {"method": "r²SCAN", "program": "our DFT code", "energy_above_hull_meV_per_atom": 0, "magnetic_order": "none"}, "notes_on_the_results": {"notes": ["VASP then ran HSE06 on nine of the defect's structures and on the perfect cell, with the atoms held. Those are the states that were stable in r²SCAN or might become so, and the hybrid hasn't tested any other charge. The valence-band top is the perfect cell's highest level, moved by r²SCAN's step from its k-point to the true top, and the gap of 6.0 eV is HSE06's by our DFT code. These values leave out spin–orbit coupling, which narrows the ground state's gap by 0.02 eV.", "The study in r²SCAN has these doubts. The closed shell at a charge of +2 came out unstable beside a stable open one, from whose structure it wasn't started. So a lower form or spin of it may have been missed, and its energy and levels aren't settled. With the Fermi level at the conduction-band bottom, Li on Hf's site and a distant vacancy of Li together may cost less, so there this vacancy may turn into such a pair. By this method a hole also traps itself in the perfect crystal, by 0.77 eV, so no more than the rest of its depth binds it to the defect. The hybrid ran only on its structures, so a level beside a charge of +2 isn't settled here either.", "A hybrid can put a charge's structures and spins in another order than r²SCAN does, and tends to favour bonds between anions. So any other one that r²SCAN had relaxed was to be repeated too, if by r²SCAN's differences of energy it would come within 0.2 eV of being stable in HSE06, or within 0.8 eV where it has more such bonds than r²SCAN's choice. That added two runs, at a charge of −2 and −3. For the charge of −2, a state with one more such bond and no unpaired electron lies 0.24 eV below the first one that HSE06 ran, and takes its place. r²SCAN had put it 0.11 eV above its own choice.", "The level (+4/+3) lies 0.48 eV above the valence-band top and 5.54 eV below the conduction-band bottom. (+3/0) isn't settled, and came out 1.08 eV above the valence-band top and 4.94 eV below the conduction-band bottom. It takes more than one electron at once (negative U), and there the charge +2 lies 1.20 eV higher and +1 lies 0.13 eV higher. (0/−1) lies 1.77 eV above the valence-band top and 4.25 eV below the conduction-band bottom.", "At a charge of −4, its 6 nearest O (at first 2.06 to 2.11 Å away) move about 0.2 Å outwards. At a charge of −1, with one unpaired electron and 58% of the atoms' spin on one O, one O atom nearby moves 1.4 Å towards the site, and then has 1 O at 1.40 Å. At a charge of 0, one O atom nearby moves 1.7 Å towards the site, and then has 2 O at 1.49 Å. At a charge of +3, with one unpaired electron and 80% of the atoms' spin on two O, one O atom nearby moves 1.8 Å, and then has 1 O at 1.38 Å, while one other O atom moves 1.6 Å, and 5 atoms have between them formed 3 O–O bonds of 1.38 to 1.46 Å. At a charge of +4, with two unpaired electrons and 68% of the atoms' spin on three O, one O atom nearby moves 1.6 Å towards the site, and then has 2 O at 1.40 Å, while one other O atom moves 1.6 Å, and 5 atoms have between them formed 3 O–O bonds of 1.36 to 1.41 Å.", "At a charge of +1, HSE06 leaves a force of 1.6 eV/Å, net of any in the perfect cell, on an atom of a localised state that misses being stable by 0.13 eV, so that state might gain up to some tenths of an eV by relaxing. With self-interaction taken out, the study in r²SCAN traps a hole 2.32 eV from the valence-band top, at a charge of −3. Methods can differ by half an eV or more on such a carrier, even on one structure.", "In the study in r²SCAN, the last hole at a charge of +4 is bound hardly more deeply, if at all, than one that traps itself in the perfect crystal, which gains 0.77 eV with its self-interaction avoided. So it may belong or pass to the host, and that charge may not be stable. HSE06 often makes so wide a gap too narrow, by a few tenths of an eV or, in the widest, by over 2 eV, so levels may lie further from one edge or both than is given, and one just inside the true gap may be missed.", "Separate calculations, on this crystal or similar ones, suggest that, at a charge of −2, −3 or −4, the vacancy may have a lower structure than this search found, in which an atom of another element has left its own site for the empty one. So the values that this is estimated to change most aren't given, and others may be off by some tenths of an eV. The other values and notes are for the structures that were found, which may persist behind a barrier that wasn't calculated."]}, "run_times": {"this_property": ["Our DFT code, r²SCAN single point (12 atoms, 84 k-points): 6 s on 4 vCPUs (Intel Xeon 6975P-C).", "Our DFT code, HSE06 single point with band energies (12 atoms, 60 k-points, bands at 3 k-points): 42 s on 16 vCPUs (Intel Xeon).", "Our DFT code, r²SCAN single point with band energies (12 atoms, 180 k-points, bands at 4 k-points): 26 s on 4 vCPUs (Intel Xeon 6975P-C).", "Our DFT code, r²SCAN DFPT Γ-point phonons, permittivity and Born charges with their ground state (12 atoms, 84 k-points, further k-points of its own for the field's response): 33 s on 4 vCPUs (AMD EPYC 9R45).", "pydefect, finite-size charge corrections, 90 runs: 2 to 10 s each on 4 vCPUs, summing to 3.6 min.", "Its runs, timed or not, include those on the perfect crystal, and the semilocal search for the defect's structures."]}}